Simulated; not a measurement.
{"formula": "V2W4Al3C3", "space_group": "C2/c", "property": "plasma frequency and Fermi velocity", "method": {"name": "r²SCAN", "program": "The DFT code and BoltzTraP2 26.3.1", "known_error": "In our tests on 28 metals, its plasma frequencies missed the measured ones by 13% in the median and were mostly too high, most of all in the magnets Fe and FeSn, at 1.7 and 2.6 times the measured."}, "notes": ["BoltzTraP2 interpolated the bands from 11201 irreducible k-points. The sums over the Fermi surface are at 300 K, without spin–orbit coupling. The plasma frequency is Drude's, unscreened. All electrons are taken to have one mean free path λ, which isn't calculated. Correlations that make electrons heavier are left out."], "values": {"plasma_frequency_eV": 3.95, "rms_fermi_velocity_1e5_m_per_s": 3.36, "resistivity_times_mean_free_path_1e-16_ohm_m2": 12.1, "lowest_plasma_frequency_eV": 2.63, "highest_plasma_frequency_eV": 4.47, "resistivity_times_mean_free_path_along_best_axis_1e-16_ohm_m2": 9.79, "resistivity_times_mean_free_path_along_worst_axis_1e-16_ohm_m2": 22.7}, "structure": {"cell": {"a": 8.885, "b": 5.131, "c": 13.747, "beta": 102.44}, "sites": [["V", "8f", 0.0549, 0.0835, 0.9138], ["W", "8f", 0.1132, 0.4169, 0.0898], ["W", "8f", 0.2201, 0.4163, 0.4102], ["Al", "4e", 0, 0.5894, 0.25], ["Al", "8f", 0.1636, 0.0805, 0.2497], ["C", "4c", 0.25, 0.25, 0], ["C", "8f", 0.0806, 0.242, 0.5]], "relaxed_in": "r²SCAN", "starting_structure": "a calculated one from the Open Quantum Materials Database"}, "ground_state": {"method": "r²SCAN", "program": "dft", "energy_above_hull_meV_per_atom": 102, "magnetic_order": "none"}, "notes_on_the_results": {"notes": ["The plasma frequency is 4.47 eV along b, 4.45 along a and 2.63 normal to the ab plane, with a root mean square of 3.95. On their own k-mesh, these sums have 0.67 states per eV and atom at the Fermi level.", "The resistivity times λ is 9.79 × 10⁻¹⁶ Ω m² along b, 9.89 along a and 22.7 normal to the ab plane, with a harmonic mean of 12.1."]}, "run_times": {"this_property": ["r²SCAN single point with band energies, 25 runs (24 atoms, 192 k-points): from 11 s (bands at 70 k-points) to 3.2 min (bands at 996 k-points) on 16 vCPUs, summing to 39 min.", "BoltzTraP2, band interpolation and Boltzmann transport, 4 runs (24 atoms, 13 bands): from 3 s (70 irreducible k-points) to 12 s (1,419 irreducible k-points) on 4 vCPUs (AMD EPYC), summing to 23 s.", "BoltzTraP2, band interpolation and Boltzmann transport, 2 runs (24 atoms, 13 bands): 67 s (3,984 irreducible k-points) and 6.3 min (11,201 irreducible k-points) on 32 vCPUs (AMD EPYC).", "Together these used 14 vCPU-hours."]}}